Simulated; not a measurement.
{"formula": "AgCuHgSnS4", "space_group": "I-4", "property": "lattice thermal conductivity", "of": {"temperature_K": 300}, "method": {"name": "the phonons' Boltzmann equation with three-phonon, four-phonon and isotope scattering but none by electrons, and wave-like tunnelling between branches, on forces from r²SCAN", "program": "The DFT code, phono3py 4.13 and FourPhonon 1.3, with our own scripts for the force constants", "known_error": "In our test of r²SCAN near 300 K on 7 crystals with such strongly damped phonons, it was typically a factor of 1.4 from the measured value, and mostly too low. None of those was a metal or a magnet, or held hydrogen."}, "notes": ["Ag and Cu are ordered here on sites with like surroundings, over which a real sample may mix them at random. The conductivity is the ordered model's. Scattering by disorder is left out, so the disordered alloy's may be several times lower, above all where it mixes unlike masses.", "The conductivity is a mean over directions, for the perfect lattice as it is at 0 K, whether or not that survives to this temperature.", "The force constants were fitted to the forces in 178 randomly displaced supercells, without the long-range forces of Born charges, which need a gap.", "In r²SCAN the crystal has no gap, or one of under 0.1 eV. Heat that electrons carry, which is most of a good metal's, is left out, and so is their scattering of phonons. In our test, InAs, InSb and black phosphorus, whose calculated gaps are under 0.1 eV, came within 13% of their measured conductivities. Cu, TiC and θ-TaN came within 15% of the lattice's part in published calculations that have that scattering, but W was 4 times as high. Al was about 2 to 3.5 times as high as published even without it. TiN, HfN, TaC and NbC, which were checked for their high values, were 4 to 9 times as high as published lattice parts.", "The strongest bonds set the cubic forces' share, which says little of a loosely held atom.", "The carriers' medians are weighted by the heat that each mode carries, and that of the free path needn't be the product of the other two. These medians follow whichever modes still carry the heat, so more scattering can raise them.", "Branches are counted from the lowest at each wavevector.", "The phonons' mesh has 1,210 wavevectors, and a listed mode's share of the heat is that of all its equivalent wavevectors together. The modes nearest Γ also stand for the longer waves that the mesh misses, so their shares, and those of the lowest frequencies, depend on the mesh. The four-phonon rates are sampled at random, so the lifetime and share of a mode that is scattered mostly that way can be far off.", "Tunnelling between branches is in the conductivity, and is left out of the shares of the heat and of the medians.", "The grains' walls are taken to scatter every phonon. The values by axis within one grain have the bulk crystal's tunnelling.", "The heat capacity and the diffusivity too are the vibrations' alone.", "The supercells' electrons are smeared by 0.2 eV, which weakens any anomaly that comes from the Fermi surface.", "Wavevectors q are in the reciprocal axes of the conventional cell.", "The values leave out spin–orbit coupling.", "The remaining notes are on the crystal's structure and ground state.", "r²SCAN puts Cu's and Ag's filled d levels too high, so such a compound's gap is typically 0.6 to 1.1 eV too narrow, and can close."], "caution": "Some of these results are doubtful; see the notes after them.", "structure": {"cell": {"a": 5.737, "c": 11.142}, "sites": [["Ag", "2a", 0, 0, 0], ["Cu", "2b", 0, 0, 0.5], ["Hg", "2c", 0, 0.5, 0.25], ["Sn", "2d", 0, 0.5, 0.75], ["S", "8g", 0.2199, 0.2426, 0.6176]], "relaxed_in": "r²SCAN", "starting_structure": "a calculated one from the Open Quantum Materials Database"}, "values": {"conductivity_W_per_m_K": 0.99, "conductivity_by_axis_W_per_m_K": {"a": 1.1, "b": 1.1, "c": 0.86}, "isotopically_pure_conductivity_W_per_m_K": 0.99, "conductivity_in_100_nm_grains_W_per_m_K": 0.72, "conductivity_by_axis_within_one_100_nm_grain_W_per_m_K": {"a": 0.79, "b": 0.79, "c": 0.6}, "frequency_below_which_heat_is_carried_in_100_nm_grains_cm-1": {"50%": 29, "90%": 97}, "percent_of_heat_by_the_lowest_three_branches_in_100_nm_grains": 56, "lattice_thermal_diffusivity_mm2_per_s": 0.59, "isochoric_heat_capacity_MJ_per_m3_K": 1.68, "heat_carriers": {"median_free_path_nm": 27, "median_speed_km_per_s": 1.5, "median_lifetime_ps": 17, "percent_of_heat_capacity_that_carries_half_the_heat": 0.51}, "frequency_below_which_heat_is_carried_cm-1": {"50%": 22, "90%": 92}, "percent_of_heat_by_frequency_cm-1": {"0 to 20": 42, "20 to 40": 28, "40 to 60": 14, "60 to 80": 3, "80 to 100": 8, "100 to 120": 3, "over 120": 4}, "percent_of_heat_by_branch": {"1": 30, "2": 28, "3": 10, "4": 3, "5": 6, "6": 4, "7 to 24": 19}, "modes_that_carry_the_most_heat": [{"branch": 2, "at": "q = (1/11, 0, 0)", "equivalent_wavevectors": 4, "frequency_cm-1": 12, "speed_km_per_s": 2.1, "lifetime_ps": 98, "percent_of_heat": 6.3}, {"branch": 1, "at": "q = (1/11, 0, 0)", "equivalent_wavevectors": 4, "frequency_cm-1": 11, "speed_km_per_s": 2.0, "lifetime_ps": 81, "percent_of_heat": 4.6}, {"branch": 2, "at": "q = (1/11, 0, 1/5)", "equivalent_wavevectors": 8, "frequency_cm-1": 17, "speed_km_per_s": 1.9, "lifetime_ps": 42, "percent_of_heat": 4.2}, {"branch": 1, "at": "q = (1/11, 0, 1/5)", "equivalent_wavevectors": 8, "frequency_cm-1": 11, "speed_km_per_s": 1.3, "lifetime_ps": 87, "percent_of_heat": 4.2}, {"branch": 3, "at": "q = (1/11, 0, 0)", "equivalent_wavevectors": 4, "frequency_cm-1": 20, "speed_km_per_s": 3.6, "lifetime_ps": 17, "percent_of_heat": 3.2}, {"branch": 3, "at": "q = (0, 0, 1/5)", "equivalent_wavevectors": 2, "frequency_cm-1": 21, "speed_km_per_s": 3.2, "lifetime_ps": 33, "percent_of_heat": 3.0}, {"branch": 1, "at": "q = (1/11, 1/11, 1/5)", "equivalent_wavevectors": 8, "frequency_cm-1": 15, "speed_km_per_s": 1.4, "lifetime_ps": 52, "percent_of_heat": 2.4}, {"branch": 2, "at": "q = (1/11, 1/11, 1/5)", "equivalent_wavevectors": 8, "frequency_cm-1": 16, "speed_km_per_s": 1.5, "lifetime_ps": 42, "percent_of_heat": 2.3}], "heat_capacity_weighted_anharmonic_linewidth_percent_of_frequency": 4.0, "cubic_forces_at_classical_thermal_displacements_percent_of_harmonic": 25, "four_phonon_percent_of_heat_carrying_phonons_scattering": 33, "tunnelling_percent_of_conductivity": 11}, "ground_state": {"method": "r²SCAN", "program": "dft", "energy_above_hull_meV_per_atom": 2, "magnetic_order": "none"}, "notes_on_the_results": {"notes": ["The conductivity would be 62% higher without four-phonon scattering, and unchanged in the relaxation-time approximation.", "Our own correction for the longest sound waves, which phono3py's mesh samples poorly, gives 14% of the conductivity.", "Tunnelling isn't calculated again for the mean values without four-phonon scattering, with one isotope of each element and in grains, but is held at 0.11 W/(m K).", "By the fitted force constants, the lowest optical mode at Γ is 33 cm⁻¹, moving the atoms mostly perpendicular to c, with 44% of its kinetic energy on Hg, 36% on Ag and 11% on S; and the lowest mode of the waves that double the cell, at the zone-boundary point q = (0, 0, 1), is 28 cm⁻¹, moving the atoms mostly perpendicular to c, with 76% of its kinetic energy on Hg and 11% on Ag. Under 40 cm⁻¹ the fit can be off by tens of cm⁻¹, and can hide a weak instability.", "At 300 K its phonons are strongly damped. Heat then also shifts their frequencies, which is left out, and can change the value by a third or more.", "A separate calculation of its harmonic spectrum, by frozen waves, found no imaginary mode at its own wavevectors."]}, "run_times": {"this_property": ["Drawing of randomly displaced supercells: 2 s on 4 vCPUs (AMD EPYC).", "r²SCAN single point, 182 runs: from 10 s (24 atoms, 32 k-points) to 53 s (40 atoms, 3×3×3 k-mesh) on 16 vCPUs (AMD EPYC), summing to 65 min.", "phono3py and FourPhonon, phonon Boltzmann transport with three-phonon scattering and randomly sampled four-phonon processes, after a fit of force constants to given forces (8 atoms, 1,210 three-phonon q-points): 2.6 min on 16 vCPUs (AMD EPYC).", "Together these used 18 vCPU-hours."]}}